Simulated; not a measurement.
{"formula": "LaNiCu2", "space_group": "Cmcm", "property": "relaxed structure and formation energy", "method": {"name": "r²SCAN", "program": "dft", "known_error": "On alloys and other crystals with few anions or none in our tests, it missed measured formation enthalpies by 0.05 eV per atom and volumes by 1.5% on average. Its competing phases and elements may have used any of our builds. Put on one zero, their energies agreed within 0.13 meV per atom in nine of ten, but about one magnetic run in fifty ended in another state."}, "notes": ["A learned potential took the relaxation's first steps, and DFT finished it. No distortion of lower symmetry was looked for, except any that an order of spins or orbitals brings, so the crystal may be unstable against one.", "The hull is built from a list of measured and predicted phases of these elements, in the same method. Most of those were relaxed by a learned potential and then loosely by DFT, which in a few left the potential's cell as it was.", "In our tests the cohesive energies of 22 transition metals missed by 0.4 eV per atom on average, and a compound carries its elements' errors in proportion.", "The states at the Fermi level are averaged over about 0.1 eV.", "The formation energy is relative to double hcp La, ferromagnetic fcc Ni and fcc Cu."], "values": {"formation_energy_eV_per_atom": -0.179, "energy_above_hull_meV_per_atom": 31, "cohesive_energy_eV_per_atom": 4.27, "band_gap_eV": 0.0, "states_at_fermi_level_per_eV_per_atom": 0.51, "unenhanced_sommerfeld_coefficient_mJ_per_K2_per_mol_of_atoms": 1.2, "density_g_per_cm3": 7.8, "volume_Å3_per_atom": 17.28, "magnetic_order": "none", "dimensions_of_bonding": 3, "is_polar": false, "nearest_neighbours_Å": {"Ni–Cu": 2.44, "La–Ni": 2.65}, "neighbours": {"La": "3 Ni (1 at 2.65 and 2 at 3.01 Å), 10 Cu (2 at 2.95, 4 at 3.17 and 4 at 3.30 Å) and 2 La at 3.69 Å", "Ni": "6 Cu (4 at 2.44 and 2 at 2.47 Å) and 3 La (1 at 2.65 and 2 at 3.01 Å)", "Cu": "3 Ni (2 at 2.44 and 1 at 2.47 Å), 3 Cu (1 at 2.63 and 2 at 2.69 Å) and 5 La (1 at 2.95, 2 at 3.17 and 2 at 3.30 Å)"}, "lowest_mixture_of_other_formulas": [{"formula": "LaNi2Cu3", "space_group": "P6/mmm", "share_of_atoms": 0.477, "formation_energy_eV_per_atom": -0.204, "structure_is_from": "the Materials Project"}, {"formula": "LaCu2", "space_group": "P6/mmm", "share_of_atoms": 0.392, "formation_energy_eV_per_atom": -0.195, "structure_is_from": "the Materials Project"}, {"formula": "La7Ni16", "space_group": "I-42m", "share_of_atoms": 0.131, "formation_energy_eV_per_atom": -0.278, "structure_is_from": "the Materials Project"}], "energy_above_that_mixture_meV_per_atom": 31}, "structure": {"cell": {"a": 4.04, "b": 9.778, "c": 6.998}, "sites": [["La", "4c", 0, 0.0599, 0.25], ["Ni", "4c", 0, 0.7884, 0.25], ["Cu", "8f", 0, 0.3295, 0.0621]], "relaxed_in": "r²SCAN", "before_relaxation": {"source": "a calculated one from the Alexandria database", "space_group": "Cmcm", "cell": {"a": 4.106, "b": 9.726, "c": 7.019}, "sites": [["La", "4c", 0, 0.0654, 0.25], ["Ni", "4c", 0, 0.7874, 0.25], ["Cu", "8f", 0, 0.341, 0.0619]]}}, "notes_on_the_results": {"notes": ["Another structure of this formula, one from Alexandria in space group P-1, lies 9 meV per atom below the crystal. That structure has a formation energy of −0.189 eV per atom and 17.0 Å³ per atom, and is listed with 8 atoms in its primitive cell. On its own mesh of k-points, that structure's gap is zero in r²SCAN.", "No lower state came from starting with parallel or opposed spins."]}, "run_times": {"relaxation_and_ground_state": ["The learned potential PET-OMat, first guess at the structure, which DFT may not use (8 atoms): 11 s on 4 vCPUs (AMD EPYC).", "r²SCAN single point, 8 runs (8 atoms): from 22 s (300 k-points, light settings) to 39 s (240 k-points, spin-polarised, light settings) on 4 vCPUs (Intel Xeon), summing to 4.0 min.", "r²SCAN single point, 4 runs (16 atoms, spin-polarised, light settings): from 21 s (120 k-points) to 48 s (150 k-points) on 16 vCPUs (Intel Xeon), summing to 2.2 min.", "r²SCAN relaxation (8 atoms, 288 k-points, 6 steps): 16 s on 16 vCPUs (Intel Xeon).", "r²SCAN single point with band energies (8 atoms, 320 k-points, bands at 286 k-points): 22 s on 16 vCPUs (Intel Xeon).", "Together these used 62 vCPU-minutes."]}}